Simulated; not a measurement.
{"formula": "AgAuZn3", "space_group": "Cmcm", "property": "plasma frequency and Fermi velocity", "method": {"name": "r²SCAN", "program": "The DFT code and BoltzTraP2 26.3.1", "known_error": "In our tests on 28 metals, its plasma frequencies missed the measured ones by 13% in the median and were mostly too high, most of all in the magnets Fe and FeSn, at 1.7 and 2.6 times the measured."}, "notes": ["BoltzTraP2 interpolated the bands from 531 irreducible k-points. The sums over the Fermi surface are at 300 K, without spin–orbit coupling. The plasma frequency is Drude's, unscreened. All electrons are taken to have one mean free path λ, which isn't calculated. Correlations that make electrons heavier are left out."], "values": {"plasma_frequency_eV": 6.08, "rms_fermi_velocity_1e5_m_per_s": 9.52, "resistivity_times_mean_free_path_1e-16_ohm_m2": 13.4, "lowest_plasma_frequency_eV": 5.4, "highest_plasma_frequency_eV": 6.51, "resistivity_times_mean_free_path_along_best_axis_1e-16_ohm_m2": 12.3, "resistivity_times_mean_free_path_along_worst_axis_1e-16_ohm_m2": 16.1}, "structure": {"cell": {"a": 5.155, "b": 12.988, "c": 4.863}, "sites": [["Ag", "4c", 0, 0.4409, 0.25], ["Au", "4c", 0, 0.8208, 0.25], ["Zn", "4a", 0, 0, 0], ["Zn", "8g", 0.2459, 0.6512, 0.25]], "relaxed_in": "r²SCAN", "starting_structure": "a calculated one from the Alexandria database"}, "ground_state": {"method": "r²SCAN", "program": "dft", "energy_above_hull_meV_per_atom": 65, "magnetic_order": "none"}, "notes_on_the_results": {"notes": ["The plasma frequency is 6.51 eV along c, 6.26 along b and 5.40 along a, with a root mean square of 6.08. On their own k-mesh, these sums have 0.25 states per eV and atom at the Fermi level.", "The resistivity times λ is 12.3 × 10⁻¹⁶ Ω m² along c, 12.4 along b and 16.1 along a, with a harmonic mean of 13.4."]}, "run_times": {"this_property": ["r²SCAN single point with band energies, 5 runs (10 atoms, 256 k-points): from 15 s to 28 s (both of those: bands at 320 k-points) on 16 vCPUs, summing to 1.7 min.", "BoltzTraP2, band interpolation and Boltzmann transport, 3 runs (10 atoms, 4 bands): from 8 s (220 irreducible k-points) to 10 s (92 irreducible k-points) on 4 vCPUs (AMD EPYC), summing to 27 s.", "Together these used 30 vCPU-minutes."]}}